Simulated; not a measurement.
{"formula": "TlNpBr6", "space_group": "R-3", "property": "effective masses", "method": {"name": "r²SCAN+rVV10 without spin–orbit coupling or phonons, as the bare bands' conductivity masses, averaged over each edge's carriers at 300 K", "program": "The DFT code and BoltzTraP2 26.3.1", "known_error": "We have no test on magnets or on f bands, whose masses depend strongly on the functional."}, "notes": ["A carrier's mass is the harmonic mean over directions.", "The distance to the next band is the least at one k-point, among the states within 0.1 eV of the edge.", "A density-of-states mass is that of one band with both spins which would hold as many carriers.", "The moments are held in their order, which a real crystal may have lost at 300 K. Another order, even of nearly the same energy, can halve or double a heavy mass.", "In reality an actinide's 5f bands are much changed by spin–orbit coupling and by correlation, which are left out, so the figures for any edge that is made of them are only a rough guide.", "Coordinates of k are in the reciprocal axes of the conventional cell.", "The remaining notes are on the crystal's structure and ground state.", "A partly filled 5f shell has several states in r²SCAN, and a calculation can end in one that is up to 0.1 eV per atom above the lowest, with another gap and another ranking of the magnetic orders.", "The ground state's moments on neptunium are the spins alone, without the orbital moments that spin–orbit coupling brings. The real moments on neptunium, and their order, may be quite different, or they may vanish.", "r²SCAN puts the filled 5f levels of neptunium too high and the empty ones too low, so the real gap may be much wider than r²SCAN's, as it was by 1.5 to 2 eV in our tests of three dioxides.", "With spin–orbit coupling a gap in r²SCAN+rVV10 is usually too narrow, so it needn't be nearer the real one than the gap without.", "r²SCAN+rVV10 can choose the wrong magnetic order, or give one to a crystal that really has none."], "caution": "Some of these results are doubtful; see the notes after them.", "structure": {"cell": {"a": 7.064, "c": 19.779}, "sites": [["Tl", "3a", 0, 0, 0], ["Np", "3b", 0, 0, 0.5], ["Br", "18f", -0.0011, 0.3885, 0.0883]], "relaxed_in": "r²SCAN+rVV10", "starting_structure": "a calculated one from the Alexandria database"}, "values": {"electron_mass_mₑ": 2.5, "electron_masses_by_direction_mₑ": {"in the ab plane": 2.5, "along c": 2.7}, "electron_density_of_states_mass_mₑ": 3.4, "effective_density_of_conduction_states_at_300_K_per_cm3": 1.6e+20, "conduction_bottom_at": "zone-boundary point k = (0, 0.5, 1)", "distance_to_the_next_conduction_band_of_its_spin_eV": 0.05, "distance_to_the_conduction_bottom_of_the_other_spin_eV": 1.01, "hole_mass_mₑ": 1.6, "hole_masses_by_direction_mₑ": {"in the ab plane": 1.6, "along c": 1.6}, "hole_density_of_states_mass_mₑ": 1.0, "effective_density_of_valence_states_at_300_K_per_cm3": 2.6e+19, "valence_top_at": "zone-boundary point k = (0, 0, 1.5)", "distance_to_the_next_valence_band_of_its_spin_eV": 0.56, "distance_to_the_valence_top_of_the_other_spin_eV": 0.38}, "ground_state": {"method": "r²SCAN+rVV10", "program": "dft", "energy_above_hull_meV_per_atom": 60, "magnetic_order": "ferromagnetic", "kind_of_order_is_decided_in_this_method": false}, "notes_on_the_results": {"notes": ["Spin–orbit coupling, which is left out, takes much of r²SCAN+rVV10's gap, so the real masses may be far from these, and even several times lighter.", "The gap of these bands, 0.42 eV, is well under HSE06's, 1.24, so their edges may be other states than the real ones, or have other shapes.", "The remaining notes are on the crystal's structure and ground state.", "The magnetic order is undecided, since the lowest states are too close to rank with confidence. The spins lie 7.1 Å or more apart and hardly couple, so they would be paramagnetic at all but the lowest temperatures.", "The gap depends on the order: in r²SCAN+rVV10 and on the same k-points, another state, with opposed spins and no net moment, has a gap that is 0.15 eV wider."]}, "run_times": {"this_property": ["r²SCAN+rVV10 single point with band energies, 5 runs (8 atoms, 200 k-points, spin-polarised): from 17 s (bands at 40 k-points) to 64 s (bands at 320 k-points) on 16 vCPUs, summing to 4.1 min.", "BoltzTraP2, band interpolation and Boltzmann transport (8 atoms, 6 bands, 439 irreducible k-points): 5 s on 4 vCPUs (AMD EPYC).", "Together these used 66 vCPU-minutes."]}}